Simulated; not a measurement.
{"formula": "Cs2RbAcBr6", "space_group": "P2_1/c", "property": "orbital make-up of the electronic states", "method": {"name": "r²SCAN+rVV10, with Löwdin's projections of the states", "program": "our DFT code", "known_error": "In our tests on 61 crystals, our DFT code and VASP agreed within 0.05 eV on a centre and 1 point on a share nine times in ten, but another choice of orbitals often changes a share by 10 to 60% of itself, and typically moves a centre by 0.1 eV, or by 0.3 for an early metal's d and 0.7 for a metal's p."}, "notes": ["Our DFT code projects the states on free atoms' orbitals, made orthogonal by Löwdin's method, and our own script averages over energy, so counts and shares are approximate.", "A shell's centre is the mean energy of the middle 80% of its filled states, over all its element's atoms, and its marks are the means around their 10% and 90% points. Its count includes its share of the bonds, so a formally empty shell has one too.", "Energies are from the valence-band top, and states are counted down to −12 eV, or −17 for Cs 5p, Rb 4p, Ac 6d and Br 4p. A shell may have gaps between its marks, so its centre is a mean and needn't be a level. Weight in a distant band can pull a mark far out, and the centre too.", "The shares of the highest filled and the lowest empty state are means over any states that are degenerate with them. Those within 0.3 eV can differ, since a flatter band nearby can outweigh that state.", "The empty d shell of Cs isn't projected on, so the other atoms' shares take in part of that weight.", "The d shell of Ac is wide enough to take in part of the neighbours' states, so its weight in the filled states can be too high.", "The f shell of Ac is empty in the free atom, so its count is mixed in from other states, and its weight in the filled states depends much on the projection.", "These states are calculated without spin–orbit coupling, which would split Br 4p, Cs 5p and Rb 4p.", "The remaining notes are on the crystal's structure and ground state.", "The gap of a halide in r²SCAN+rVV10 is typically 25 to 35% too narrow, by our tests."], "caution": "Some of these results are doubtful; see the notes after them.", "structure": {"cell": {"a": 8.109, "b": 9.01, "c": 14.179, "beta": 122.64}, "sites": [["Cs", "4e", 0.2124, 0.0849, 0.7489], ["Rb", "2a", 0, 0, 0], ["Ac", "2d", 0.5, 0, 0.5], ["Br", "4e", 0.1426, 0.1748, 0.4508], ["Br", "4e", 0.2713, 0.7116, 0.4387], ["Br", "4e", 0.3779, 0.0419, 0.2597]], "relaxed_in": "r²SCAN+rVV10", "starting_structure": "a calculated one from the Alexandria database"}, "values": {"filled_shells": {"Cs 5p": {"electrons_per_atom": 6.0, "centre_eV": -6.17, "lower_mark_eV": -6.2, "upper_mark_eV": -6.1}, "Rb 4p": {"electrons_per_atom": 6.0, "centre_eV": -8.63, "lower_mark_eV": -8.7, "upper_mark_eV": -8.6}, "Ac 6d": {"electrons_per_atom": 1.7, "centre_eV": null, "lower_mark_eV": null, "upper_mark_eV": -0.7}, "Ac 5f": {"electrons_per_atom": 0.4, "centre_eV": -0.38, "lower_mark_eV": -1.7, "upper_mark_eV": -0.2}, "Br 4p": {"electrons_per_atom": 5.6, "centre_eV": -0.56, "lower_mark_eV": -1.3, "upper_mark_eV": -0.1}}, "shares_within_0.3_eV_of_the_valence_band_top_percent": {"Br 4p": 97, "Ac 5f": 1, "the rest": 2}, "shares_within_0.3_eV_of_the_conduction_band_bottom_percent": {"Ac 6d": 7, "Br 4p": 2, "the rest": 91}, "shares_of_the_highest_filled_state_percent": {"Br 4p": 98, "the rest": 1}, "shares_of_the_lowest_empty_state_percent": {"Ac 6d": 1, "the rest": 99}}, "ground_state": {"method": "r²SCAN+rVV10", "program": "our DFT code", "energy_above_hull_meV_per_atom": 54, "magnetic_order": "none"}, "notes_on_the_results": {"notes": ["Part of Ac 6d lies far down, among the s bands, which pull its lower mark down to −12.8 eV, and can pull its centre too, which comes out at −2.81 eV, so neither is given as a value.", "The highest energy at which Cs 5p holds most of the states is −6.13 eV, and the next band begins 4.50 eV above that. The highest energy at which Rb 4p holds most of the states is −8.58 eV, and the next band begins 2.30 eV above that.", "The rest of the states lies in shells that aren't named, such as most elements' outer s, or in no orbital, as between the atoms. At the conduction-band bottom it is so large that the named shells are a poor description. Most metals' empty p shells aren't projected on, so their neighbours' counts and shares take in part of that weight."]}, "run_times": {"this_property": ["Our DFT code, r²SCAN+rVV10 single point with density of states (20 atoms, 3×3×3 k-mesh, 210-point k-mesh for the density of states): 1.9 min on 16 vCPUs (Intel Xeon)."]}}